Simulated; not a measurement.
{"formula": "Ti8FeAu3", "space_group": "P4/mmm", "property": "optical response and colour of a metal", "method": {"name": "r²SCAN", "program": "dft", "known_error": "In our tests on 21 metals, its reflectance near 633 nm missed the measured one by 4 percentage points in the median, but by 19 to 28 in copper, TiN and AuAl₂, and in an earlier test by 38 in VN."}, "notes": ["The spectrum is that of independent particles, without local fields or spin–orbit coupling. The free electrons' damping isn't calculated, but taken as 0.1 eV. The transitions between bands are smeared by 0.1 eV, and their lifetimes, which would smooth peaks and dips, are left out.", "A reflectance is a flat surface's at normal incidence, and the colour is that of its mirror reflection in daylight. They and ε are means over polarisations. The film is free-standing and has that mean ε, and the sunlight is AM1.5G. The sphere is far smaller than the wavelength, and a value for a range is a mean over photon energy.", "r²SCAN puts the filled d bands of Au too high, so any transitions from them begin too low, in a true metal by some tenths of an eV.", "The lowest plasmon is taken as the first energy at which ε₁ rises through zero with an ε₂ under 2, or under 5 if that zero is sharp. The strongest peak of energy loss can lie far higher. Over 8 eV ε₁ often grazes zero, so the plasmon can be many eV wide, and another zero could have counted. Its energy hasn't been tested against measurement.", "The remaining notes are on the crystal's structure and ground state.", "r²SCAN puts the magnetic metals Cr, Fe and Co too low in energy beside many of their compounds, so one that has been made can seem unstable, most of all where that element is among its competing phases."], "structure": {"cell": {"a": 2.983, "c": 21.893}, "sites": [["Ti", "2g", 0, 0, 0.1521], ["Ti", "2g", 0, 0, 0.3273], ["Ti", "2h", 0.5, 0.5, 0.0667], ["Ti", "2h", 0.5, 0.5, 0.4124], ["Fe", "1a", 0, 0, 0], ["Au", "1b", 0, 0, 0.5], ["Au", "2h", 0.5, 0.5, 0.2402]], "relaxed_in": "r²SCAN", "starting_structure": "a guess, made by putting other elements into a structure that a learned potential had relaxed, and scaling its cell"}, "values": {"unscreened_plasma_energy_of_free_electrons_eV": 3.16, "least_unscreened_plasma_energy_over_polarisations_eV": 2.11, "polarisation_of_plasmon_and_onset": "across c", "lowest_plasmon_eV": 13.11, "interband_onset_eV": null, "reflectance_percent": {"450 nm": 57, "550 nm": 61, "633 nm": 61, "650 nm": 60}, "permittivity_at_633_nm": {"ε1": 0.06, "ε2": 31}, "interband_ε2": {"0.5 eV": 52, "0.75 eV": 42, "1 eV": 34, "1.25 eV": 31, "1.5 eV": 33, "2 eV": 31, "3 eV": 15, "5 eV": 7.9}, "colour_CIELAB": {"L*": 82, "a*": -1, "b*": 3, "C*": 3}, "sunlight_absorbed_by_an_opaque_piece_percent": 40, "daylight_through_a_10_nm_film_percent": 16, "width_of_hyperbolic_range_eV": 0.0, "absorption_of_a_small_sphere_in_water_um2_per_um3": {"400 to 700 nm": 13, "700 to 1350 nm": 3.8}, "mean_interband_ε2_from_800_to_2500_nm": 37}, "ground_state": {"method": "r²SCAN", "program": "dft", "energy_above_hull_meV_per_atom": 75, "magnetic_order": "none"}, "notes_on_the_results": {"notes": ["The free electrons' plasma energy is 3.16 eV (3.6 across c and 2.1 along c). The plasmon is given for light polarised across c, where the crystal conducts best. That polarisation's ε₁ first rises through zero at 0.80 eV, but with an ε₂ of 40 that is too damped to count as a plasmon. The lowest zero that is sharp, or has little loss, is the plasmon at 13.11 eV.", "For light polarised across c, the ε₂ of the transitions between bands is already over 1 at 0.3 eV, the lowest energy that is looked at, so no onset is given. A clear window, in which it stays under 1 just above the plasmon, is looked for only where the plasmon lies under 5 eV.", "At 633 nm, by axis, ε is 0.40 + 35i across c and −0.62 + 25i along c. Depending on the polarisation, it reflects 62% across c and 57% along c, a contrast of 5 points.", "The absorption of a small sphere of it in water has no strong, clear peak between 0.5 and 5 eV, but rises to 66 μm² per μm³ by 5 eV. The sphere's plasmon needs ε₁ near −3.5 and a small ε₂.", "From 3.43 eV to 3.74 eV, ε₁ is negative for one polarisation and positive for another, and that is the widest of several such stretches. But to count as hyperbolic it has to be larger in size than ε₂ in both, and no such range is 0.05 eV wide. Within that stretch it comes nearest at 3.60 eV, where ε is −3.4 + 14i across c and 1.9 + 13i along c."]}, "run_times": {"this_property": ["r²SCAN single point with independent-particle optics (12 atoms, 324 k-points, 191 bands, k·p interpolation between the k-points): 2.8 min on 4 vCPUs (AMD EPYC)."]}}